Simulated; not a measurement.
{"formula": "La8As4Se3S", "space_group": "R-3m", "property": "phonon-limited electrical resistivity", "method": {"name": "Harmonic phonons and their coupling to the electrons by linear response in r²SCAN, without spin–orbit coupling, and then the Boltzmann equation, whose result our own script scales to the converged plasma energy", "program": "dft", "known_error": "In our tests it gave 0.35 to 1.6 times the measured resistivities of 37 compounds, and typically 0.85 times."}, "notes": ["Se and S are ordered here on sites with like surroundings, over which a real sample may mix them at random. The resistivity is the ordered model's. Scattering by disorder is left out, and can far outweigh the phonons', so the disordered alloy's may be many times higher.", "The mesh of phonons stands for a supercell 12 Å wide. The electrons' smearing of 0.4 eV, with which the phonons were calculated, can hide a weak charge-density wave. For the sums over the Fermi surface, the phonons and their coupling were interpolated onto a much denser mesh.", "The resistivity that is given without an axis is the inverse of the conductivity's mean over directions, the mean free path is a mean too, and the plasma energy a root mean square.", "In our tests on 20 superconductors, λ in r²SCAN was typically 1.5 times the value inferred from experiment."], "caution": "Some of these results are doubtful; see the notes after them.", "structure": {"cell": {"a": 8.638, "c": 21.116}, "sites": [["La", "6c", 0, 0, 0.2526], ["La", "18h", 0.1647, 0.8353, 0.585], ["As", "3a", 0, 0, 0], ["As", "9e", 0.5, 0, 0], ["Se", "9d", 0.5, 0, 0.5], ["S", "3b", 0, 0, 0.5]], "relaxed_in": "r²SCAN+rVV10", "starting_structure": "a calculated one from the Alexandria database"}, "values": {"resistivity_300K_microohm_cm": 21, "resistivity_by_axis_300K_microohm_cm": {"a": 21, "c": 21}, "resistivity_rise_300K_percent_per_K": 0.35, "resistivity_77K_microohm_cm": 3.6, "resistivity_of_8nm_wire_along_best_of_three_axes_300K_microohm_cm": 47, "current_weighted_mean_free_path_300K_nm": 9.9, "drude_lifetime_300K_fs": 15, "electronic_thermal_conductivity_by_wiedemann_franz_300K_W_per_m_K": 35, "plasma_energy_eV": 3.9, "plasma_energy_by_axis_eV": {"a": 4.0, "c": 3.9}, "root_mean_square_fermi_speed_1e6_m_per_s": 0.67, "states_of_both_spins_at_fermi_level_per_eV_per_atom": 0.38, "electron_phonon_coupling_lambda": 0.25, "transport_electron_phonon_coupling": 0.29, "phonon_energy_below_which_half_of_the_transport_coupling_lies_meV": 14, "phonon_energy_below_which_half_of_the_resistivity_at_77K_lies_meV": 14}, "ground_state": {"method": "r²SCAN+rVV10", "program": "dft", "energy_above_hull_meV_per_atom": 4, "magnetic_order": "none"}, "notes_on_the_results": {"notes": ["The values aren't for the structure given, but for the one to which it relaxes again in r²SCAN without dispersion forces, where its volume is 1.3% larger.", "In μΩ cm, the resistivity is 1207 times the transport coupling, λ_tr, over the square of the plasma energy in eV, times 0.97 for how fully 300 K excites the phonons, and times 0.96 for the rest: the current favours the states that scatter least, and the bands change within kT of the Fermi level. The rise with temperature and the value at 77 K are by Ziman's formula, which at 77 K lay 10 to 80% above the full Boltzmann equation in our tests.", "The wire is a square one along a, the best of three directions at right angles, whose walls scatter every electron diffusely. Wires in other directions may differ: in our two tests on cubic metals, they gave up to 7% more in NiAl, and about twice as much in ReO₃.", "The mean free path isn't scaled to the converged plasma energy, and its convergence with the mesh for the Fermi surface wasn't checked. With an eighth of the points on the mesh for the Fermi surface, the resistivity comes out 4% lower, and changes by up to 4% along single directions, and the wire's differs by 2%. The full mesh's density of states is within 3% of the converged one. The phonons' own mesh wasn't refined. At q = (0, 0, 1.5) and q = (0.5, 0, 0.5) in the reciprocal axes of the cell that is given, where a distortion would double the primitive cell, the phonons are merely interpolated, so an instability there could be missed."]}, "run_times": {"this_property": ["r²SCAN single point (16 atoms, 3×3×3 k-mesh): 14 s on 4 vCPUs (Intel Xeon).", "r²SCAN single point (16 atoms, 6×6×6 k-mesh): 15 s on 16 vCPUs (Intel Xeon).", "r²SCAN relaxation (16 atoms, 108 k-points, 4 steps): 31 s on 16 vCPUs (Intel Xeon).", "r²SCAN DFPT electron–phonon coupling with its ground state, Boltzmann resistivity and Eliashberg equations (16 atoms, 108 k-points, 4-point q-mesh, 2,048-point fine k- and q-mesh): 93 min on 60 vCPUs (Intel Xeon).", "Together these used 93 vCPU-hours."]}}